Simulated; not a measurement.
{"formula": "Pd12Cu6Te", "space_group": "R-3", "property": "electric field gradients and quadrupole couplings", "method": {"name": "r²SCAN", "program": "our DFT code", "known_error": "In our tests on 74 crystals, 83 quadrupole couplings of various elements lay typically 10% from the measured ones, and within 25% four times in five, though small ones can be far off."}, "notes": ["The gradients are for atoms at rest. Vzz is the tensor's principal value of largest size. A coupling is the size of eQVzz/h, for the isotope's tabulated quadrupole moment Q (Stone, IAEA, INDC(NDS)-0833, 2021). A site's number counts its element's sites in the structure's order.", "Spin–orbit coupling is left out, which can move the gradients at and beside Te. In our tests it moved some heavy elements' by next to nothing, and Bi's in Bi₂Se₃ by over half."], "caution": "Some of these results are doubtful; see the notes after them.", "values": {"sites": {"Pd1": {"Vzz_1e21_V_per_m2": 4.24, "asymmetry": 0.91, "isotope": "105Pd", "quadrupole_coupling_size_MHz": 67.7, "highest_NQR_line_MHz": 18.2}, "Pd2": {"Vzz_1e21_V_per_m2": 3.79, "asymmetry": 0.67, "isotope": "105Pd", "quadrupole_coupling_size_MHz": 60.4, "highest_NQR_line_MHz": 16.9}, "Cu": {"Vzz_1e21_V_per_m2": 0.6, "asymmetry": 0.72, "Vzz_axis": "at 49° to its shortest bond (to Pd)", "isotope": "63Cu", "quadrupole_coupling_size_MHz": 3.2, "highest_NQR_line_MHz": 1.73}, "Te": {"Vzz_1e21_V_per_m2": 5.58, "asymmetry": 0.0}}}, "structure": {"cell": {"a": 11.838, "c": 6.705}, "sites": [["Pd", "18f", 0.0125, 0.1427, 0.6615], ["Pd", "18f", 0.0645, 0.5598, 0.6719], ["Cu", "18f", 0.0337, 0.2802, 0.3302], ["Te", "3a", 0, 0, 0]], "relaxed_in": "r²SCAN", "starting_structure": "a calculated one from the Alexandria database"}, "ground_state": {"method": "r²SCAN", "program": "our DFT code", "energy_above_hull_meV_per_atom": 38, "magnetic_order": "none"}, "notes_on_the_results": {"notes": ["By Löwdin's projections, Cu's d orbitals hold 9.78 electrons, and dxy + dx²−y² − (dxz + dyz)/2 − dz² is 0.00, with z along the axis of Vzz. These counts move charge from anions to cations, so they compare only between sites with like neighbours, and to about 0.03 electron. A positive imbalance makes Vzz more positive, but uneven p orbitals, which aren't counted, often outweigh it.", "The gradient at Pd1 and Pd2 is what is left of large parts that cancel. In our repeats of gradients over 0.3 × 10²¹ V/m² that passed our other checks, our DFT code's and VASP's sizes differed by over a quarter at 3 of 36 sites of Pd and 12 of 55 of Pt.", "At Pd1, Pd2 and Te, a coarser mesh of k-points may change the gradient by up to a quarter, or by 0.04 × 10²¹ V/m² where it is small.", "Where the asymmetry is near 1, Vzz's sign and axis say little."]}, "run_times": {"this_property": ["Our DFT code, r²SCAN single point with electric field gradients, 2 runs (19 atoms): 21 s (392 k-points) and 29 s (756 k-points) on 16 vCPUs.", "Our DFT code, r²SCAN single point (19 atoms, 392 k-points): 47 s on 16 vCPUs (Intel Xeon).", "Together these used 26 vCPU-minutes."]}}